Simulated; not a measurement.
{"formula": "Y2Fe17N3", "space_group": "P6_3/mmc", "property": "magnetic ground state among collinear orders", "method": {"name": "r²SCAN", "program": "dft", "known_error": "On metals of V to Ni other than oxides and halides in our tests, it told rightly whether a magnet has a net moment or is an antiferromagnet in 82 of 96, made strong magnets' net moments 14% too large on average, and gave moments to 13 of 22 that have no magnetic order. Its competing phases and elements may have used any of our builds. Put on one zero, their energies agreed within 0.13 meV per atom in nine of ten, but about one magnetic run in fifty ended in another state."}, "notes": ["The moments are spins alone, and a site's is that within a sphere whose radius is about 0.4 of its atom's shortest bond.", "A label such as Y1 counts that element's sites, in the structure's order.", "The polarisation is averaged over about 0.1 eV.", "Moments that are too large can reverse the polarisation's sign, as they do in iron.", "In our tests r²SCAN made most magnetic metals' net moments too large, a few by over half. A weak moment can be several times too large, and even a large one may not be real.", "r²SCAN puts the magnetic metals Cr, Fe and Co too low in energy beside many of their compounds, so this crystal's energy above the hull may be too high."], "caution": "Some of these results are doubtful; see the notes after them.", "structure": {"cell": {"a": 8.673, "c": 8.404}, "sites": [["Y", "2b", 0, 0, 0.25], ["Y", "2c", "1/3", "2/3", 0.25], ["Fe", "4f", "1/3", "2/3", 0.6076], ["Fe", "6g", 0.5, 0, 0], ["Fe", "12j", 0.3818, 0.0522, 0.25], ["Fe", "12k", 0.1697, 0.3394, 0.0203], ["N", "6h", 0.1634, 0.3268, 0.25]], "relaxed_in": "r²SCAN", "starting_structure": "a calculated one from the Materials Cloud three-dimensional crystals database, as copied in the data set Massive Atomic Diversity"}, "values": {"magnetic_order": "ferromagnetic", "kind_of_order_is_decided_in_this_method": true, "net_moment_μB_per_formula_unit": 43.91, "magnetisation_T": 1.87, "site_moments_μB": {"Y1": -0.12, "Y2": -0.16, "Fe1": 2.96, "Fe2": 2.83, "Fe3": 2.5, "Fe4": 2.62, "N": 0.03}, "spin_polarisation_at_fermi_level_percent": 25, "list_of_orders": [{"order": "parallel spins", "energy_meV_per_magnetic_atom": 0}, {"order": "spins opposed in none of the Fe1–Fe1 pairs at 2.39 Å, none of the Fe2–Fe3 pairs at 2.48 Å, none of the Fe2–Fe4 pairs at 2.49 Å, all of the Fe1–Fe2 pairs at 2.66 Å, none of the Fe3–Fe3 pairs at 3.76 Å, none of the Fe4–Fe4 pairs at 3.86 Å and none of the Fe3–Fe3 pairs at 4.27 Å", "energy_meV_per_magnetic_atom": 169}, {"order": "spins opposed in none of the Fe1–Fe1 pairs at 2.39 Å, none of the Fe2–Fe3 pairs at 2.48 Å, half of the Fe2–Fe4 pairs at 2.49 Å, none of the Fe1–Fe2 pairs at 2.66 Å, none of the Fe3–Fe3 pairs at 3.76 Å, all of the Fe4–Fe4 pairs at 3.86 Å and none of the Fe3–Fe3 pairs at 4.27 Å", "energy_meV_per_magnetic_atom": 190}, {"order": "spins opposed in all of the Fe1–Fe1 pairs at 2.39 Å, half of the Fe2–Fe3 pairs at 2.48 Å, none of the Fe2–Fe4 pairs at 2.49 Å, all of the Fe1–Fe2 pairs at 2.66 Å, all of the Fe3–Fe3 pairs at 3.76 Å, all of the Fe4–Fe4 pairs at 3.86 Å and none of the Fe3–Fe3 pairs at 4.27 Å", "energy_meV_per_magnetic_atom": 296}]}, "measured": ["Measured: saturation magnetisation 1.46 T (Th2Ni17 type)."], "ground_state": {"method": "r²SCAN", "program": "dft", "energy_above_hull_meV_per_atom": 114}, "notes_on_the_results": {"notes": ["By their coarse meshes of k-points, the list's energies can be several meV off.", "The pairs that N bridges at over 140° are Fe–N–Fe at 3.76 Å (179°) and 3.86 Å (174°), all parallel.", "This is the lowest state found from 18 collinear starts. The list's distances and energies, per Fe, are from rougher runs with fewer k-points, on the structure relaxed from parallel spins. With the two compared states relaxed and with the full k-points, the best other state lies 164 meV per Fe higher. The list leaves out further states, from +195 up."]}}